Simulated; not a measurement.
{"material": "K₀.₅Na₀.₅Ta₀.₂₅Sb₀.₇₅O₃/KSbO₃ on K₀.₅Na₀.₅Ta₀.₂₅Sb₀.₇₅O₃(001)", "family": "junctions of perovskite oxides", "design": {"substrate": "K0.5Na0.5Ta0.25Sb0.75O3", "face": "001", "first": "K0.5Na0.5Ta0.25Sb0.75O3", "second": "KSbO3"}, "junction": "K₀.₅Na₀.₅Ta₀.₂₅Sb₀.₇₅O₃/KSbO₃ on K₀.₅Na₀.₅Ta₀.₂₅Sb₀.₇₅O₃(001)", "structure": "perovskite", "substrate": "K₀.₅Na₀.₅Ta₀.₂₅Sb₀.₇₅O₃", "face": "(001)", "method": {"program": "dft", "version": "0.2.0 for most permittivities and relaxations of superlattices", "settings": "PAW at 520 eV. Each layer is relaxed in r²SCAN as a strained bulk crystal. Its band edges are those of a dielectric-dependent hybrid, which is PBE0 with its share of exact exchange set once to the inverse of the layer's electronic permittivity in r²SCAN. r²SCAN adds the shifts from a finer k-mesh and from spin–orbit coupling. The potentials at the atoms of an r²SCAN superlattice line up the two layers, whose middles are held while the interfaces relax, and the barriers are the mean of its two interfaces'."}, "check_against_measurements": {"summary": "The barrier for holes was compared with five measured junctions (Schafranek et al., 2011; Treske et al., 2015; Baniecki et al., 2017; Kim et al., 2019; Hoffmann et al., 2026), which are too few for a verdict. Two of the five are photoemission values that their authors think 0.3 and 0.4 eV too small, and two more junctions were left out since laboratories disagree. Its mean error was 0.58 eV in a value, more than the measured values' mean size of 0.34 eV, and 0.43 eV in a change between two junctions, which beats predicting no change (0.73 eV) only through one of the five. Two barriers calculated as 1.1 eV were measured as 0.16 and 0.30 eV, and one calculated as −0.54 eV as 0.15 eV. HSE06, which hadn't been chosen beforehand, did better on the same five, with 0.37 eV in a value and 0.16 eV in a change. The barrier for electrons did worse than predicting no change, with a mean error of 1.2 eV on six junctions, whose values were derived from valence offsets and gaps, or from tunnelling fits that their authors call underestimates (Kim et al., 2017 and 2019; Cho et al., 2021). Alloys and the gaps are unchecked.", "properties": {"barrier for holes": {"bar": "missed, with too few cases, an error in a change of 0.43 eV, against a bar of 0.35 and 0.73 for predicting no change, and an error in a value of 0.58 eV, against a bar of 0.17", "least_change_taken_as_resolved": "0.75 eV"}}, "failed": {"barrier for electrons": "an error in a change of 0.83 eV, against a bar of 0.13 and 0.27 for predicting no change"}}, "warnings": "An alloy is one small ordered cell, the interfaces are undoped, and the atoms don't vibrate. Whether a layer could be grown, or would relax its strain, separate or take another structure, is untested. Each bulk layer keeps a centre of inversion, so a ferroelectric is calculated unpolarised. The superlattice's free planes can polarise. In five junctions with a titanate, barring their moves in the plane changed the r²SCAN line-up by up to 0.05 eV. Relaxed in the DFT code's r²SCAN, eleven alloys' lattice constants lay from 0.1% below to 0.8% above the interpolated ones, so an alloy's strains can be out by that much. Two B cations in equal amounts are in rock-salt order, whose gap may be far from a random alloy's. The layers share an AO plane at one interface and a BO₂ plane at the other, and the barriers are the mean of the two. Those planes leave no charge even where the cations' valences differ, so any electron gas is left out.", "definitions": "The barrier for electrons is the second layer's conduction edge less the first's, and that for holes is the first's valence edge less the second's. Of the four methods, the last is the result, and the only one that the check against measurements speaks of. The substrate only sets the lattice in the plane. Strain is positive under tension, against a lattice that in an alloy is interpolated linearly between calculated ones.", "barriers_from_the_first_layer_into_the_second_eV": {"r²SCAN": {"electrons": -1.967, "holes": -0.011}, "HSE06": {"electrons": -2.236, "holes": 0.036}, "dielectric-dependent hybrid": {"electrons": -2.352, "holes": -0.208}, "that hybrid with spin–orbit coupling": {"electrons": -2.353, "holes": -0.215}}, "calculated_alignment": "straddling (type I)", "layers": [{"material": "K₀.₅Na₀.₅Ta₀.₂₅Sb₀.₇₅O₃", "is_an_ordered_model_of_an_alloy": true, "strains_along_the_cell_vectors_in_the_plane_percent": [0.0, 0.0], "principal_strains_in_the_plane_percent": [0.0, 0.0], "strain_along_the_growth_percent": 0.65, "mean_bonds_A": {"Ta–O": 1.972, "Sb–O": 1.976}, "mean_B_O_B_angles_degrees": {"in the plane": 166.3, "across the plane": 166.0}, "electronic_permittivity_r2scan": 4.03, "share_of_exact_exchange": 0.248, "orbitals_of_the_edges_r2scan": {"valence": {"O 2p": 0.999}, "conduction": {"O 2s": 0.189, "O 2p": 0.316, "Ta 6s": 0.023, "Ta 5d": 0.007, "Sb 5s": 0.431, "K 4s": 0.014, "Na 3s": 0.014}}, "gap_eV": {"r²SCAN": 2.241, "HSE06": 3.212, "dielectric-dependent hybrid": 3.934, "that hybrid with spin–orbit coupling": 3.942}, "structure_before_relaxing_A": {"symbols": ["O", "O", "O", "O", "O", "O", "O", "O", "O", "O", "O", "O", "Ta", "Sb", "Sb", "Sb", "K", "Na", "K", "Na"], "cell": [[5.529, 0.0, 0.0], [0.0, 5.529, 0.0], [0.0, 0.0, 7.819]], "positions": [[1.244025, 1.520475, -0.19548], [4.008525, 1.244025, 0.19548], [1.520475, 4.284975, -0.19548], [4.284975, 4.008525, 0.19548], [0.276443, 0.0, 1.95475], [2.488057, 2.7645, 1.95475], [1.244025, 1.520475, 4.10498], [4.008525, 1.244025, 3.71402], [1.520475, 4.284975, 4.10498], [4.284975, 4.008525, 3.71402], [-0.276443, 0.0, 5.86425], [3.040943, 2.7645, 5.86425], [0.0, 0.0, 0.0], [2.7645, 2.7645, 0.0], [0.0, 0.0, 3.9095], [2.7645, 2.7645, 3.9095], [2.7645, 0.0, 1.95475], [0.0, 2.7645, 1.95475], [2.7645, 0.0, 5.86425], [0.0, 2.7645, 5.86425]]}, "structure_after_relaxing_A": {"symbols": ["O", "O", "O", "O", "O", "O", "O", "O", "O", "O", "O", "O", "Ta", "Sb", "Sb", "Sb", "K", "Na", "K", "Na"], "cell": [[5.529, 0.0, 0.0], [0.0, 5.529, 0.0], [-0.001141, 0.007915, 7.869599]], "positions": [[1.290901, 1.48785, 7.670261], [4.084305, 1.323397, 0.051312], [1.443554, 4.213519, 7.818288], [4.236958, 4.049066, 0.199339], [0.137916, 0.14039, 1.972002], [2.493399, 2.671636, 1.972029], [1.185217, 1.585266, 4.181563], [3.990029, 1.231137, 3.872345], [1.53783, 4.305779, 3.997255], [4.342642, 3.95165, 3.688037], [5.389943, -0.132475, 5.897597], [3.03446, 2.865279, 5.897571], [0.0, -0.0, 0.0], [2.7645, 2.7645, 0.0], [-0.000571, 0.003958, 3.9348], [2.763929, 2.768458, 3.9348], [2.778773, -0.037582, 1.952214], [0.032461, 2.716036, 1.974807], [2.749085, 0.045497, 5.917385], [-0.033602, 2.82088, 5.894793]]}}, {"material": "KSbO₃", "is_an_ordered_model_of_an_alloy": false, "strains_along_the_cell_vectors_in_the_plane_percent": [-1.37, -1.37], "principal_strains_in_the_plane_percent": [-1.37, -1.37], "strain_along_the_growth_percent": 0.52, "mean_bonds_A": {"Sb–O": 1.969}, "mean_B_O_B_angles_degrees": {"in the plane": 174.4, "across the plane": 179.7}, "electronic_permittivity_r2scan": 4.7, "share_of_exact_exchange": 0.213, "orbitals_of_the_edges_r2scan": {"valence": {"O 2p": 1.0}, "conduction": {"O 2s": 0.135, "O 2p": 0.518, "Sb 5s": 0.34, "K 4s": 0.006}}, "gap_eV": {"r²SCAN": 0.263, "HSE06": 1.012, "dielectric-dependent hybrid": 1.375, "that hybrid with spin–orbit coupling": 1.374}, "structure_before_relaxing_A": {"symbols": ["O", "O", "O", "O", "O", "O", "O", "O", "O", "O", "O", "O", "Sb", "Sb", "Sb", "Sb", "K", "K", "K", "K"], "cell": [[5.529, 0.0, 0.0], [0.0, 5.529, 0.0], [0.0, 0.0, 7.995071]], "positions": [[1.244025, 1.520475, -0.199854], [4.008525, 1.244025, 0.199854], [1.520475, 4.284975, -0.199854], [4.284975, 4.008525, 0.199854], [0.276482, 0.0, 1.998768], [2.488018, 2.7645, 1.998768], [1.520475, 1.244025, 4.197389], [4.284975, 1.520475, 3.797682], [1.244025, 4.008525, 4.197389], [4.008525, 4.284975, 3.797682], [-0.276482, 0.0, 5.996303], [3.040982, 2.7645, 5.996303], [0.0, 0.0, 0.0], [2.7645, 2.7645, 0.0], [0.0, 0.0, 3.997535], [2.7645, 2.7645, 3.997535], [2.7645, 0.0, 1.998768], [0.0, 2.7645, 1.998768], [2.7645, 0.0, 5.996303], [0.0, 2.7645, 5.996303]]}, "structure_after_relaxing_A": {"symbols": ["O", "O", "O", "O", "O", "O", "O", "O", "O", "O", "O", "O", "Sb", "Sb", "Sb", "Sb", "K", "K", "K", "K"], "cell": [[5.529, 0.0, 0.0], [0.0, 5.529, 0.0], [0.0, -0.00084, 7.970569]], "positions": [[1.314278, 1.449368, 7.966683], [4.078778, 1.314292, 0.003886], [1.450222, 4.213868, 7.966683], [4.214722, 4.078792, 0.003886], [0.005349, -0.00021, 1.992642], [2.759151, 2.76429, 1.992642], [1.450222, 1.313872, 3.989171], [4.214722, 1.449788, 3.981398], [1.314278, 4.078372, 3.989171], [4.078778, 4.214288, 3.981398], [5.523651, -0.00063, 5.977927], [2.769849, 2.76387, 5.977927], [-0.0, 0.0, 0.0], [2.7645, 2.7645, -0.0], [0.0, -0.00042, 3.985285], [2.7645, 2.76408, 3.985285], [2.764644, -0.00021, 1.992642], [-0.000144, 2.76429, 1.992642], [2.764356, -0.00063, 5.977927], [0.000144, 2.76387, 5.977927]]}}], "superlattice": {"thicknesses_A": {"K₀.₅Na₀.₅Ta₀.₂₅Sb₀.₇₅O₃": 21.6, "KSbO₃": 25.9}, "atoms_held": [1, 3, 6, 8, 11, 14, 17, 20, 23, 26, 29, 31, 34, 36, 39, 42, 45, 48, 51, 53, 56, 59, 63, 66, 70, 73, 76, 79, 82, 85, 89, 92, 95, 98, 102, 105, 108, 111, 115, 118], "structure_before_relaxing_A": {"symbols": ["O", "O", "O", "O", "O", "O", "O", "O", "O", "O", "O", "O", "O", "O", "O", "O", "O", "O", "O", "O", "O", "O", "O", "O", "O", "O", "O", "O", "O", "O", "O", "O", "O", "Ta", "Ta", "Ta", "Sb", "Sb", "Sb", "Sb", "Sb", "Sb", "Sb", "Sb", "K", "K", "K", "Na", "Na", "Na", "K", "K", "Na", "Na", "Na", "O", "O", "O", "O", "O", "O", "O", "O", "O", "O", "O", "O", "O", "O", "O", "O", "O", "O", "O", "O", "O", "O", "O", "O", "O", "O", "O", "O", "O", "O", "O", "O", "O", "O", "O", "O", "O", "O", "O", "Sb", "Sb", "Sb", "Sb", "Sb", "Sb", "Sb", "Sb", "Sb", "Sb", "Sb", "Sb", "Sb", "K", "K", "K", "K", "K", "K", "K", "K", "K", "K", "K", "K", "K"], "cell": [[5.529, 0.0, 0.0], [0.0, 5.529, 0.0], [-0.003138, 0.019036, 47.545746]], "positions": [[1.288904, 1.498971, 47.346408], [1.290901, 1.48785, 7.670261], [1.28976, 1.495765, 15.53986], [4.083164, 1.331312, 7.920911], [4.082023, 1.339227, 15.79051], [1.441557, 4.22464, 47.494435], [1.443554, 4.213519, 7.818288], [1.442413, 4.221434, 15.687887], [4.235817, 4.056981, 8.068938], [4.234676, 4.064896, 15.938537], [0.137916, 0.14039, 1.972002], [0.136775, 0.148305, 9.841601], [0.135634, 0.15622, 17.7112], [2.493399, 2.671636, 1.972029], [2.492258, 2.679551, 9.841628], [2.491117, 2.687466, 17.711227], [1.185217, 1.585266, 4.181563], [1.184076, 1.593181, 12.051162], [1.182935, 1.601096, 19.920761], [3.990029, 1.231137, 3.872345], [3.988888, 1.239052, 11.741944], [3.987747, 1.246967, 19.611543], [1.53783, 4.305779, 3.997255], [1.536689, 4.313694, 11.866854], [1.535548, 4.321609, 19.736453], [4.342642, 3.95165, 3.688037], [4.341501, 3.959565, 11.557636], [4.34036, 3.96748, 19.427235], [5.389943, 5.396525, 5.897597], [5.388802, 5.40444, 13.767196], [3.03446, 2.865279, 5.897571], [3.033319, 2.873194, 13.76717], [3.032178, 2.881109, 21.636769], [0.0, -0.0, -0.0], [5.527859, 0.007915, 7.869599], [5.526718, 0.01583, 15.739198], [2.763359, 2.772415, 7.869599], [2.762218, 2.78033, 15.739198], [5.528429, 0.003958, 3.9348], [5.527288, 0.011873, 11.804399], [5.526147, 0.019788, 19.673998], [2.763929, 2.768458, 3.9348], [2.762788, 2.776373, 11.804399], [2.761647, 2.784288, 19.673998], [2.778773, 5.491418, 1.952214], [2.777632, 5.499333, 9.821813], [2.776491, 5.507248, 17.691412], [0.032461, 2.716036, 1.974807], [0.03132, 2.723951, 9.844406], [0.030179, 2.731866, 17.714005], [2.749085, 0.045497, 5.917385], [2.747944, 0.053412, 13.786984], [5.495398, 2.82088, 5.894793], [5.494257, 2.828795, 13.764392], [5.493116, 2.83671, 21.633991], [1.31114, 1.471764, 23.630153], [1.31114, 1.470924, 31.600722], [1.31114, 1.470084, 39.571291], [4.07564, 1.335848, 23.637925], [4.07564, 1.335008, 31.608494], [4.07564, 1.334168, 39.579063], [4.078778, 1.314292, 0.003886], [1.447084, 4.236264, 23.630153], [1.447084, 4.235424, 31.600722], [1.447084, 4.234584, 39.571291], [4.211584, 4.100348, 23.637925], [4.211584, 4.099508, 31.608494], [4.211584, 4.098668, 39.579063], [4.214722, 4.078792, 0.003886], [0.002211, 0.021346, 25.626681], [0.002211, 0.020506, 33.59725], [0.002211, 0.019666, 41.567819], [2.756013, 2.785846, 25.626681], [2.756013, 2.785006, 33.59725], [2.756013, 2.784166, 41.567819], [1.447084, 1.335428, 27.62321], [1.447084, 1.334588, 35.593779], [1.447084, 1.333748, 43.564348], [4.211584, 1.471344, 27.615437], [4.211584, 1.470504, 35.586006], [4.211584, 1.469664, 43.556575], [1.31114, 4.099928, 27.62321], [1.31114, 4.099088, 35.593779], [1.31114, 4.098248, 43.564348], [4.07564, 4.235844, 27.615437], [4.07564, 4.235004, 35.586006], [4.07564, 4.234164, 43.556575], [5.520513, 0.021766, 21.641397], [5.520513, 0.020926, 29.611966], [5.520513, 0.020086, 37.582535], [5.520513, 0.019246, 45.553104], [2.766711, 2.785426, 29.611966], [2.766711, 2.784586, 37.582535], [2.766711, 2.783746, 45.553104], [5.525862, 0.021556, 23.634039], [5.525862, 0.020716, 31.604608], [5.525862, 0.019876, 39.575177], [2.761362, 2.786056, 23.634039], [2.761362, 2.785216, 31.604608], [2.761362, 2.784376, 39.575177], [2.7645, 2.7645, -0.0], [5.525862, 0.021136, 27.619324], [5.525862, 0.020296, 35.589893], [5.525862, 0.019456, 43.560462], [2.761362, 2.785636, 27.619324], [2.761362, 2.784796, 35.589893], [2.761362, 2.783956, 43.560462], [2.761506, 0.021346, 25.626681], [2.761506, 0.020506, 33.59725], [2.761506, 0.019666, 41.567819], [5.525718, 2.785846, 25.626681], [5.525718, 2.785006, 33.59725], [5.525718, 2.784166, 41.567819], [2.761218, 0.021766, 21.641397], [2.761218, 0.020926, 29.611966], [2.761218, 0.020086, 37.582535], [2.761218, 0.019246, 45.553104], [5.526006, 2.785426, 29.611966], [5.526006, 2.784586, 37.582535], [-0.002994, 2.783746, 45.553104]]}, "structure_after_relaxing_A": {"symbols": ["O", "O", "O", "O", "O", "O", "O", "O", "O", "O", "O", "O", "O", "O", "O", "O", "O", "O", "O", "O", "O", "O", "O", "O", "O", "O", "O", "O", "O", "O", "O", "O", "O", "Ta", "Ta", "Ta", "Sb", "Sb", "Sb", "Sb", "Sb", "Sb", "Sb", "Sb", "K", "K", "K", "Na", "Na", "Na", "K", "K", "Na", "Na", "Na", "O", "O", "O", "O", "O", "O", "O", "O", "O", "O", "O", "O", "O", "O", "O", "O", "O", "O", "O", "O", "O", "O", "O", "O", "O", "O", "O", "O", "O", "O", "O", "O", "O", "O", "O", "O", "O", "O", "O", "Sb", "Sb", "Sb", "Sb", "Sb", "Sb", "Sb", "Sb", "Sb", "Sb", "Sb", "Sb", "Sb", "K", "K", "K", "K", "K", "K", "K", "K", "K", "K", "K", "K", "K"], "cell": [[5.529, 0.0, 0.0], [0.0, 5.529, 0.0], [-0.003138, 0.019036, 47.545746]], "positions": [[1.380204, 1.403972, 47.463224], [1.290901, 1.48785, 7.670261], [1.290424, 1.497697, 15.544871], [4.083164, 1.331312, 7.920911], [4.082018, 1.341073, 15.784565], [1.378999, 4.159469, 47.522851], [1.443554, 4.213519, 7.818288], [1.443031, 4.223792, 15.695352], [4.235817, 4.056981, 8.068938], [4.235596, 4.066165, 15.938424], [0.094087, 0.098523, 1.969344], [0.136775, 0.148305, 9.841601], [0.120518, 0.16341, 17.716467], [2.562476, 2.699808, 1.972364], [2.492258, 2.679551, 9.841628], [2.506369, 2.685337, 17.713985], [1.180551, 1.591554, 4.140307], [1.184076, 1.593181, 12.051162], [1.15944, 1.623187, 19.913902], [3.984627, 1.218294, 3.884066], [3.988888, 1.239052, 11.741944], [3.972989, 1.245118, 19.636153], [1.550517, 4.311627, 3.985418], [1.536689, 4.313694, 11.866854], [1.542271, 4.34221, 19.707682], [4.361272, 3.935514, 3.722123], [4.341501, 3.959565, 11.557636], [4.341717, 3.967323, 19.450517], [5.401266, 5.403851, 5.897581], [5.388802, 5.40444, 13.767196], [3.021501, 2.859302, 5.898883], [3.033319, 2.873194, 13.76717], [2.980052, 2.878569, 21.648471], [0.011032, 0.003387, -0.007165], [5.527859, 0.007915, 7.869599], [5.525615, 0.01867, 15.742907], [2.763359, 2.772415, 7.869599], [2.763193, 2.78244, 15.739917], [5.528966, -0.001478, 3.934633], [5.527288, 0.011873, 11.804399], [5.52292, 0.028769, 19.686027], [2.773247, 2.768579, 3.935733], [2.762788, 2.776373, 11.804399], [2.750275, 2.789763, 19.679695], [2.776911, 5.50289, 1.938465], [2.777632, 5.499333, 9.821813], [2.778074, 5.513064, 17.690415], [0.053056, 2.720487, 1.988788], [0.03132, 2.723951, 9.844406], [0.031679, 2.739397, 17.721474], [2.749253, 0.043264, 5.918706], [2.747944, 0.053412, 13.786984], [5.495763, 2.815385, 5.888903], [5.494257, 2.828795, 13.764392], [5.463075, 2.859585, 21.648511], [1.203257, 1.583576, 23.426587], [1.31114, 1.470924, 31.600722], [1.295854, 1.48541, 39.564543], [4.004476, 1.279892, 23.653532], [4.07564, 1.335008, 31.608494], [4.061069, 1.319494, 39.579903], [4.14938, 1.389989, 0.026568], [1.505327, 4.31002, 23.62066], [1.447084, 4.235424, 31.600722], [1.461972, 4.249776, 39.570249], [4.277432, 4.038631, 23.727788], [4.211584, 4.099508, 31.608494], [4.226106, 4.084564, 39.585403], [4.16392, 4.122268, 0.086607], [0.061686, 0.07736, 25.619348], [0.002211, 0.020506, 33.59725], [0.014263, 0.028111, 41.564301], [2.695398, 2.737411, 25.618173], [2.756013, 2.785006, 33.59725], [2.744224, 2.776156, 41.564679], [1.444006, 1.339481, 27.664619], [1.447084, 1.334588, 35.593779], [1.403593, 1.378554, 43.591957], [4.205233, 1.462865, 27.609589], [4.211584, 1.470504, 35.586006], [4.167064, 1.426019, 43.552629], [1.320007, 4.106735, 27.622354], [1.31114, 4.099088, 35.593779], [1.356031, 4.142663, 43.572047], [4.088035, 4.224528, 27.568594], [4.07564, 4.235004, 35.586006], [4.119352, 4.190411, 43.53097], [5.404228, -0.157934, 21.651189], [5.50773, 0.008293, 29.609777], [5.520513, 0.020086, 37.582535], [5.488021, 0.000652, 45.542146], [2.780913, 2.798008, 29.609555], [2.766711, 2.784586, 37.582535], [2.804046, 2.808157, 45.542682], [5.514342, 0.028026, 23.624918], [5.525862, 0.020716, 31.604608], [5.526632, 0.020577, 39.573401], [2.760044, 2.79985, 23.621814], [2.761362, 2.785216, 31.604608], [2.760655, 2.784082, 39.574704], [2.763312, 2.760189, -0.005708], [5.530811, 0.023104, 27.61618], [5.525862, 0.020296, 35.589893], [5.52416, 0.018773, 43.551677], [2.759841, 2.781999, 27.615369], [2.761362, 2.784796, 35.589893], [2.763532, 2.785372, 43.555388], [2.771111, 0.011283, 25.641623], [2.761506, 0.020506, 33.59725], [2.76173, 0.019591, 41.574253], [5.527422, 2.783823, 25.630968], [5.525718, 2.785006, 33.59725], [5.525699, 2.78435, 41.5746], [2.73084, 0.064074, 21.664425], [2.764534, 0.018021, 29.6108], [2.761218, 0.020086, 37.582535], [2.763508, 0.018824, 45.539101], [5.527673, 2.784056, 29.609768], [5.526006, 2.784586, 37.582535], [-0.000598, 2.783207, 45.542831]]}}, "run_times": ["r²SCAN relaxation of a strained layer in the DFT code, 4 runs (20 atoms): 39 to 72 s each on 16 vCPUs (Intel Xeon).", "r²SCAN bands and permittivity of a strained layer in the DFT code, 2 runs (20 atoms): 123 to 377 s each on 16 vCPUs (Intel Xeon).", "r²SCAN, HSE06, dielectric-dependent hybrid and spin–orbit levels of a strained layer in the DFT code, 2 runs (20 atoms): 97 to 197 s each on 16 vCPUs (AMD EPYC, Intel Xeon).", "r²SCAN relaxation of the superlattice (120 atoms): 210 s on 16 vCPUs (Intel Xeon)."]}